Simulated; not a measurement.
{"formula": "C16H16ClMnN2O3", "space_group": "P2_1", "property": "orbital make-up of the electronic states", "method": {"name": "r²SCAN+rVV10, with Löwdin's projections of the states", "program": "our DFT code", "known_error": "In our tests on 61 crystals, our DFT code and VASP agreed within 0.05 eV on a centre and 1 point on a share nine times in ten, but another choice of orbitals often changes a share by 10 to 60% of itself, and typically moves a centre by 0.1 eV, or by 0.3 for an early metal's d and 0.7 for a metal's p."}, "notes": ["Our DFT code projects the states on free atoms' orbitals, made orthogonal by Löwdin's method, and our own script averages over energy, so counts and shares are approximate.", "A shell's centre is the mean energy of the middle 80% of its filled states, over all its element's atoms, and its marks are the means around their 10% and 90% points. Its count includes its share of the bonds, so a formally empty shell has one too.", "Energies are from the valence-band top, and states are counted down to −12 eV. A shell may have gaps between its marks, so its centre is a mean and needn't be a level. Weight in a distant band can pull a mark far out, and the centre too.", "The shares of the highest filled and the lowest empty state are means over any states that are degenerate with them. Those within 0.3 eV can differ, since a flatter band nearby can outweigh that state.", "The rest of the states lies in shells that aren't named, such as most elements' outer s, or in no orbital, as between the atoms. Most metals' empty p shells aren't projected on, so their neighbours' counts and shares take in part of that weight.", "The remaining notes are on the crystal's structure and ground state.", "Without a U, the gap in r²SCAN+rVV10 of a compound with moments on an open d shell can be several times too narrow.", "r²SCAN+rVV10 can choose the wrong magnetic order, or give one to a crystal that really has none."], "caution": "Some of these results are doubtful; see the notes after them.", "structure": {"cell": {"a": 10.218, "b": 6.585, "c": 11.558, "beta": 104.72}, "sites": [["N", "2a", 0.1078, -0.0031, 0.283], ["N", "2a", 0.3076, 0.0458, 0.474], ["H", "2a", 0.0037, 0.8572, 0.1293], ["H", "2a", 0.0554, 0.5572, 0.5263], ["H", "2a", 0.0566, 0.0371, 0.5855], ["H", "2a", 0.1235, 0.7509, 0.397], ["H", "2a", 0.1393, 0.5079, 0.0367], ["H", "2a", 0.1561, 0.1449, 0.8128], ["H", "2a", 0.1758, 0.6959, 0.2657], ["H", "2a", 0.2391, 0.7066, 0.667], ["H", "2a", 0.289, 0.7866, 0.132], ["H", "2a", 0.2939, 0.1086, 0.0218], ["H", "2a", 0.3616, 0.6749, 0.8794], ["H", "2a", 0.3703, 0.7426, 0.4567], ["H", "2a", 0.3789, 0.9135, 0.3386], ["H", "2a", 0.4415, 0.9368, 0.625], ["H", "2a", 0.4848, 0.3567, 0.9553], ["H", "2a", 0.4893, 0.0747, 0.8132], ["Mn", "2a", 0.1679, 0.2359, 0.3853], ["C", "2a", 0.021, -0.002, 0.1806], ["C", "2a", 0.0572, 0.6704, 0.8722], ["C", "2a", 0.0618, 0.8529, 0.8073], ["C", "2a", 0.1406, 0.6497, 0.9888], ["C", "2a", 0.1499, 0.008, 0.8634], ["C", "2a", 0.1768, 0.811, 0.3338], ["C", "2a", 0.2248, 0.8053, 0.0425], ["C", "2a", 0.2286, 0.9855, 0.9793], ["C", "2a", 0.2936, 0.5682, 0.7001], ["C", "2a", 0.2907, 0.4087, 0.6187], ["C", "2a", 0.32, 0.8684, 0.4013], ["C", "2a", 0.3626, 0.5493, 0.819], ["C", "2a", 0.3637, 0.2277, 0.6615], ["C", "2a", 0.3726, 0.0595, 0.5849], ["C", "2a", 0.4317, 0.3704, 0.8618], ["C", "2a", 0.433, 0.2131, 0.7832], ["O", "2a", 0.0081, 0.3789, 0.3044], ["O", "2a", 0.0355, 0.1075, 0.5088], ["O", "2a", 0.222, 0.4354, 0.5071], ["Cl", "2a", 0.3105, 0.3463, 0.2529]], "relaxed_in": "r²SCAN+rVV10", "starting_structure": "a measured one from the Crystallography Open Database"}, "values": {"filled_shells": {"N 2p": {"electrons_per_atom": 3.5, "centre_eV": -5.37, "lower_mark_eV": -9.3, "upper_mark_eV": -1.9}, "H 1s": {"electrons_per_atom": 0.7, "centre_eV": -6.42, "lower_mark_eV": -10.3, "upper_mark_eV": -3.6}, "Mn 3d": {"electrons_per_atom": 5.0, "centre_eV": -3.03, "lower_mark_eV": -6.2, "upper_mark_eV": -0.6}, "C 2p": {"electrons_per_atom": 2.8, "centre_eV": -5.59, "lower_mark_eV": -9.9, "upper_mark_eV": -1.7}, "O 2p": {"electrons_per_atom": 4.8, "centre_eV": -4.92, "lower_mark_eV": -8.6, "upper_mark_eV": -1.7}, "Cl 3p": {"electrons_per_atom": 5.7, "centre_eV": -1.69, "lower_mark_eV": -3.0, "upper_mark_eV": -0.9}}, "shares_within_0.3_eV_of_the_valence_band_top_percent": {"Mn 3d": 41, "Cl 3p": 31, "O 2p": 10, "C 2p": 8, "N 2p": 5, "H 1s": 1, "the rest": 5}, "shares_within_0.3_eV_of_the_conduction_band_bottom_percent": {"Mn 3d": 41, "C 2p": 28, "N 2p": 13, "O 2p": 7, "H 1s": 3, "Cl 3p": 1, "the rest": 6}, "shares_of_the_highest_filled_state_percent": {"Mn 3d": 41, "Cl 3p": 31, "O 2p": 11, "C 2p": 7, "N 2p": 5, "H 1s": 1, "the rest": 5}, "shares_of_the_lowest_empty_state_percent": {"C 2p": 48, "Mn 3d": 35, "N 2p": 9, "Cl 3p": 2, "H 1s": 2, "O 2p": 1, "the rest": 3}}, "ground_state": {"method": "r²SCAN+rVV10", "program": "our DFT code", "energy_above_hull_meV_per_atom": 183, "magnetic_order": "antiferromagnetic"}, "notes_on_the_results": {"notes": ["What a shell has below the lowest energy that is counted, as in the 2s bands of N, O and F, is left out, so its count can be short. That limit may run through a band here, so the marks and centres of H 1s may depend on it."]}, "run_times": {"this_property": ["Our DFT code, r²SCAN+rVV10 single point with density of states (78 atoms, 36 k-points, 270-point k-mesh for the density of states, spin-polarised): 17 min on 16 vCPUs (AMD EPYC)."]}}